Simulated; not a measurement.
{"formula": "LaAl4", "space_group": "I4/mmm", "property": "electron–phonon coupling and superconductivity", "method": {"name": "Harmonic phonons and their coupling to the electrons by linear response in r²SCAN, without spin–orbit coupling, and then the isotropic Eliashberg equations, with an assumed μ* of 0.13, the conventional value (arXiv:cond-mat/9604124), which we take at the phonons' root mean square energy", "program": "dft", "known_error": "In our tests on 39 superconductors it gave 0.3 to 5.5 times the measured transition temperature, and typically 1.3 times, on 20 its λ was typically 1.5 times the value inferred from experiment, and a few metals that hardly superconduct, or don't, got transitions of up to 12 K."}, "notes": ["The mesh of phonons stands for a supercell 12 Å wide. The electrons' smearing of 0.4 eV, with which the phonons were calculated, can hide a weak charge-density wave. For the sums over the Fermi surface, the phonons and their coupling were interpolated onto a much denser mesh.", "Our own script gets the gap at 0 K, which is Δ and not 2Δ, from the isotropic transition by Mitrović's fit, the coherence length from that gap, and the penetration depth from λ and the plasma energy, as means over directions for a crystal without defects."], "values": {"electron_phonon_coupling_lambda": 0.53, "lambda_by_the_element_that_moves": {"La": 0.2, "Al": 0.32}, "three_lowest_branches_share_of_lambda_percent": 43, "most_strongly_coupled_share_of_the_zone_that_gives_half_of_lambda_percent": 43, "superconducting_temperature_K": 1.4, "superconducting_temperature_at_other_mu_star_K": {"0.10": 2.3, "0.16": 0.75}, "superconducting_temperature_anisotropic_K": 1.4, "superconducting_temperature_by_mcmillans_formula_K": 1.6, "superconducting_temperature_by_allen_and_dynes_formula_K": 1.7, "superconducting_gap_meV": 0.21, "gap_spread_percent": 32, "london_penetration_depth_nm": 48, "coherence_length_nm": 420, "sommerfeld_coefficient_with_phonon_enhancement_mJ_per_K2_per_mol_of_formula_units": 9.2, "states_of_both_spins_at_fermi_level_per_eV_per_atom": 0.51, "plasma_energy_eV": 5.1, "root_mean_square_fermi_speed_1e6_m_per_s": 0.64, "coupling_weighted_logarithmic_mean_phonon_energy_meV": 15, "coupling_weighted_root_mean_square_phonon_energy_meV": 22, "lambda_times_mean_square_phonon_energy_meV2": 250, "phonon_energy_below_which_half_of_lambda_lies_meV": 13, "highest_phonon_energy_meV": 48}, "structure": {"cell": {"a": 4.366, "c": 11.133}, "sites": [["La", "2a", 0, 0, 0], ["Al", "4d", 0, 0.5, 0.25], ["Al", "4e", 0, 0, 0.3846]], "relaxed_in": "r²SCAN", "starting_structure": "a calculated one from the Materials Project"}, "ground_state": {"method": "r²SCAN", "program": "dft", "energy_above_hull_meV_per_atom": 5, "magnetic_order": "none"}, "notes_on_the_results": {"notes": ["The anisotropic transition temperature is from equations that let the gap vary over the Fermi surface, and follow the density of states away from the Fermi level. At a quarter of that temperature, the middle 90% of the states at the Fermi level have gaps of 0.18 to 0.25 meV, a spread of 32% of their mean.", "With an eighth of the points on the mesh for the Fermi surface, λ comes out 2% higher, and the transition 0.1 K higher. The full mesh's density of states is within 3% of the converged one. The phonons' own mesh wasn't refined. At q = (0.5, 0, 0.5) in the reciprocal axes of the cell that is given, where a distortion would double the primitive cell, the phonons are merely interpolated, so an instability there could be missed."]}, "run_times": {"this_property": ["r²SCAN single point, 2 runs (5 atoms): 5 s (100 k-points) and 6 s (864 k-points) on 4 vCPUs (Intel Xeon).", "r²SCAN relaxation (5 atoms, 400 k-points, 4 steps): 5 s on 4 vCPUs (Intel Xeon 6975P-C).", "r²SCAN DFPT electron–phonon coupling with its ground state, Boltzmann resistivity and Eliashberg equations (5 atoms, 432 k-points, 16-point q-mesh, 8,192-point fine k- and q-mesh): 33 min on 16 vCPUs (AMD EPYC).", "Together these used 8.9 vCPU-hours."]}}